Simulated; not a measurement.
{"formula": "BiFeO(AsO4)", "space_group": "P-1", "property": "altermagnetism and spin splitting", "method": {"name": "r²SCAN+U (U = 2.5 eV on Fe)", "program": "dft", "known_error": "Its classing of a given order agreed with a second analysis for all 137 antiferromagnets in our tests, so it is as sure as the calculated order and structure."}, "notes": ["These values belong to the calculated collinear order, which may well not be the real one, and another order would have others.", "In the calculated order, spins are opposed in all of the Fe–Fe pairs at 3.35 Å and in none at 4.76 Å. The real crystal's pattern can be another.", "The values leave out spin–orbit coupling.", "The remaining notes are on the crystal's structure and ground state.", "In our tests on oxides, the gap in r²SCAN with a U missed measured ones by 0.5 eV on average, and was about as often too wide as too narrow.", "With spin–orbit coupling a gap in r²SCAN+U is usually too narrow, so it needn't be nearer the real one than the gap without.", "r²SCAN+U can choose the wrong magnetic order, or give one to a crystal that really has none."], "caution": "The crystal's structure or ground state is in some doubt; see the notes after the results.", "values": {"is_altermagnet": false, "largest_spin_moment_within_a_sphere_μB": 3.43}, "structure": {"cell": {"a": 5.256, "b": 6.878, "c": 6.938, "alpha": 109.02, "beta": 96.73, "gamma": 109.12}, "sites": [["Bi", "2i", 0.0846, 0.0211, 0.2571], ["Fe", "2i", 0.3282, 0.7241, 0.8684], ["As", "2i", 0.3521, 0.6171, 0.3183], ["O", "2i", 0.089, 0.3732, 0.278], ["O", "2i", 0.2297, 0.7276, 0.1597], ["O", "2i", 0.2703, 0.0538, 0.0091], ["O", "2i", 0.3573, 0.4102, 0.7393], ["O", "2i", 0.429, 0.7906, 0.5756]], "relaxed_in": "r²SCAN+U (U = 2.5 eV on Fe)", "starting_structure": "a calculated one from the Open Quantum Materials Database"}, "ground_state": {"method": "r²SCAN+U", "program": "dft", "energy_above_hull_meV_per_atom": 12, "magnetic_order": "antiferromagnetic"}, "notes_on_the_results": {"notes": ["It isn't an altermagnet, since a translation takes one spin's atoms to the other's, which makes the two spins' bands the same at every k-point. None of the orders that were searched is one.", "The remaining notes are on the crystal's structure and ground state.", "The ground state's band edges weren't searched for again with spin–orbit coupling, so its gap with that may be too wide."]}}